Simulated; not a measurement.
{"formula": "Zn4As2P", "space_group": "Fd-3m", "property": "orbital make-up of the electronic states", "method": {"name": "r²SCAN, with Löwdin's projections of the states", "program": "our DFT code", "known_error": "In our tests on 61 crystals, our DFT code and VASP agreed within 0.05 eV on a centre and 1 point on a share nine times in ten, but another choice of orbitals often changes a share by 10 to 60% of itself, and typically moves a centre by 0.1 eV, or by 0.3 for an early metal's d and 0.7 for a metal's p."}, "notes": ["Our DFT code projects the states on free atoms' orbitals, made orthogonal by Löwdin's method, and our own script averages over energy, so counts and shares are approximate.", "A shell's centre is the mean energy of the middle 80% of its filled states, over all its element's atoms, and its marks are the means around their 10% and 90% points. Its count includes its share of the bonds, so a formally empty shell has one too.", "In our tests against measurement (in arXiv:1505.05245 and arXiv:2007.11150), r²SCAN put the d states of Zn and Cd 1.6 to 3.2 eV too high.", "Energies are from the Fermi level, and states are counted down to −17 eV. A shell may have gaps between its marks, so its centre is a mean and needn't be a level. Weight in a distant band can pull a mark far out, and the centre too.", "Densities of states are of both spins, and are converged to about 5%, except beside narrow peaks and in dips. Those at the Fermi level are averaged over about 0.1 eV, so beside a steep edge they take in its tail.", "The rest of the states lies in shells that aren't named, such as most elements' outer s, or in no orbital, as between the atoms. Most metals' empty p shells aren't projected on, so their neighbours' counts and shares take in part of that weight."], "values": {"filled_shells": {"Zn 3d": {"electrons_per_atom": 10.0, "centre_eV": -7.28, "lower_mark_eV": -7.5, "upper_mark_eV": -6.9}, "As 4s": {"electrons_per_atom": 1.8, "centre_eV": -10.95, "lower_mark_eV": -12.4, "upper_mark_eV": -5.0}, "As 4p": {"electrons_per_atom": 4.5, "centre_eV": -2.91, "lower_mark_eV": -6.5, "upper_mark_eV": -0.7}, "P 3p": {"electrons_per_atom": 4.6, "centre_eV": -2.87, "lower_mark_eV": -6.0, "upper_mark_eV": -1.3}}, "states_at_the_fermi_level_per_eV_per_atom": 0.35, "mean_states_per_eV_per_atom_in_ranges_from_the_fermi_level": {"−1.5 to 0 eV": 0.37, "−0.3 to 0 eV": 0.29, "0 to 0.3 eV": 0.3, "0 to 1.5 eV": 0.15}, "shares_at_the_fermi_level_percent": {"As 4p": 80, "P 3p": 6, "Zn 3d": 4, "the rest": 10}, "states_at_the_fermi_level_per_eV_per_atom_of_its_element": {"Zn 3d": 0.023, "As 4s": 0.005, "As 4p": 0.99, "P 3p": 0.14}}, "structure": {"origin_choice": 2, "cell": {"a": 10.36}, "sites": [["Zn", "32e", 0.2459, 0.2459, 0.2459], ["As", "16c", 0, 0, 0], ["P", "8b", 0.375, 0.375, 0.375]], "relaxed_in": "r²SCAN", "starting_structure": "a calculated one from the Alexandria database"}, "ground_state": {"method": "r²SCAN", "program": "our DFT code", "energy_above_hull_meV_per_atom": 97, "magnetic_order": "none"}, "notes_on_the_results": {"notes": ["Within 1.5 eV of the Fermi level the density of states, per eV and atom and averaged over about 0.1 eV, is highest (0.94) at −1.35 eV. It stays above half of that from −1.53 to −1.18 eV, which reaches beyond those 1.5 eV. Within 1.5 eV of the Fermi level it is lowest (0.062) at +0.90 eV."]}, "run_times": {"this_property": ["Our DFT code, r²SCAN single point with density of states (14 atoms, 6×6×6 k-mesh, 11×11×11 k-mesh for the density of states): 19 s on 16 vCPUs (Intel Xeon)."]}}